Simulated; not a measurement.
{"formula": "MnPSe3", "space_group": "R-3", "property": "each d shell's own U and V, and the gap and moments with them", "method": {"name": "linear response for U and V in r²SCAN, starting from the crystal as relaxed in r²SCAN+rVV10", "program": "dft", "settings": {"element": "Mn"}, "run_in": "r²SCAN+U+V", "as_run": ["The DFT code calculated U and V by linear response in r²SCAN, from small finite shifts of the levels, in the ground state's magnetic order and with no atom moved, and repeated that until they were self-consistent."], "by_quantity": ["band gap, spin moment of Mn: r²SCAN with its own U and V"], "in_general": "U, the repulsion within a d shell, and V, that with the ligands' p shells, come from their occupations' response to shifted levels, self-consistently in r²SCAN, on the ground state's structure and magnetic order. A U belongs to its functional and orbitals, here the 2+ ions'. Gaps missed measured ones by 0.4 eV on average in chlorides, bromides and chalcogenides, and 1 in oxides. MnF₂'s is over 3 eV too narrow. The DFT code calculates the states, their responses and each U and V. Our own scripts take means, gaps and orbitals' shares from its outputs, and the middle of any V that it gives only as a range.", "caveats": ["U and V are calculated, but the orbitals on which they act were chosen here partly for giving gaps nearer to some measured ones, perhaps including this crystal's."]}, "notes": ["The DFT code calculated U and V by linear response in r²SCAN, from small finite shifts of the levels, in the ground state's magnetic order and with no atom moved, and repeated that until they were self-consistent."], "structure": {"cell": {"a": 6.354, "c": 20.072}, "sites": [["Mn", "6c", 0, 0, 0.1675], ["P", "6c", 0, 0, 0.4446], ["Se", "18f", -0.0009, 0.3351, 0.2512]], "relaxed_in": "r²SCAN+rVV10", "starting_structure": "a calculated one from the Materials Project"}, "values": {"mean_U_by_linear_response_in_r²SCAN_in_eV": 5.14, "mean_V_to_the_ligands_by_linear_response_in_r²SCAN_in_eV": 0.35, "band_gap_by_r²SCAN+U+V_in_eV": 2.22, "band_gap_by_r²SCAN+U_with_its_own_U_and_no_V_in_eV": 2.2, "largest_moment_of_an_atom_by_r²SCAN+U+V_in_μB": 4.59}, "notes_on_the_results": {"notes": ["U: Mn 5.14 eV. V: Mn–Se 0.35 eV at 2.72 Å.", "Raising the d levels of one Mn atom drives electrons out of its shell at 0.0577 per eV with the potential held, and at 0.0448 once the other electrons have responded. U is roughly the difference of those two rates' reciprocals.", "Occupations of the natural d orbitals, out of 1: Mn, 5.17 electrons, majority 0.99 × 5 and minority 0.08 × 2, 0.01 × 3.", "Band gap: U and V give 2.22 eV, the same U alone gives 2.20 eV, and plain r²SCAN gives 1.59 eV.", "Moments within atomic spheres, with U and V, with the same U alone and with neither, in turn: Mn 4.59, 4.60 and 4.38 μB.", "Within 0.3 eV of the k-mesh's band edges, the valence band is 87% Se p and 8% Mn d, and the conduction band 48% Se p, 11% P p, 5% Mn d and 36% other orbitals. Here d is counted on the 2+ ions' orbitals, and the other orbitals are all the rest, such as s bands and the other cations' empty shells."]}, "run_times": {"this_calculation": ["r²SCAN+U+V self-consistent Hubbard parameters by finite-difference linear response in the cell and a supercell, with ground states and bands (80 atoms, 1 k-point, spin-polarised): 10 min on 60 vCPUs (AMD EPYC)."]}}